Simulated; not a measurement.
{"formula": "TmCuS2", "space_group": "Pnma", "property": "large polarons", "method": {"name": "r²SCAN, by Fröhlich's model and Feynman's solution of it, from the band masses, the Born charges and the vibrations at Γ", "program": "our DFT code", "known_error": "In our tests on six simple semiconductors and halides, the electrons' coupling lay within 20% of the value that follows from measurements in five (listed by Devreese, arXiv:cond-mat/0004497) and was half of it in CuCl (whose measured phonon we took from memory), and holes, edges of d or f bands and compounds of Pb, Bi or Po weren't tested; none of those tests used our PAW files with 4f in the core."}, "notes": ["With 4f held in the core, the band edges are those of the other electrons, and the real crystal may have a 4f level between them.", "Masses are in electron masses, at the polar phonons' energy from each band edge, and α is the Fröhlich coupling. The model leaves out short-range forces, which can trap a carrier whatever its α.", "Here k is in the reciprocal vectors of the cell that is given.", "The remaining notes are on the crystal's structure and ground state.", "Tm is calculated as trivalent, with its 4f electrons held in the core, so their moment and levels are left out. Its PAW file is pslibrary's, regenerated with an added f projector that was set by agreement with VASP.", "Tm's empty 4f level may really lie below the conduction band, and narrow the gap.", "r²SCAN puts Cu's and Ag's filled d levels too high, so such a compound's gap is typically 0.6 to 1.1 eV too narrow, and can close."], "structure": {"cell": {"a": 13.21, "b": 3.896, "c": 6.201}, "sites": [["Tm", "4c", 0.1342, 0.25, 0.0001], ["Cu", "4c", 0.455, 0.25, 0.8798], ["S", "4c", 0.2948, 0.25, 0.7391], ["S", "4c", 0.4602, 0.25, 0.2575]], "relaxed_in": "r²SCAN", "starting_structure": "a calculated one from the Materials Project"}, "values": {"electron_frohlich_coupling": 1.38, "electron_polaron_binding_meV": 46, "electron_polaron_mass_m_e": 0.99, "hole_frohlich_coupling": 1.39, "hole_polaron_binding_meV": 47, "hole_polaron_mass_m_e": 1.2, "mean_longitudinal_polar_phonon_meV": 33}, "ground_state": {"method": "r²SCAN", "program": "our DFT code", "energy_above_hull_meV_per_atom": 0, "magnetic_order_without_4f_moments": "none"}, "notes_on_the_results": {"notes": ["ε∞ is 7.08 and ε₀ is 14.2, and 1/ε∞ − 1/ε₀, as a mean over directions, is 0.0711. The longitudinal polar modes that screen most lie between 29 and 45 meV.", "Electrons, at a point near k = (0, 0, 0.3): the conductivity mass is 0.71, and α uses ⟨√m⟩² = 0.89. Summed over the polar modes, α is 1.38, and with a mean phonon of 33 meV the length √(ħ/2mω) is 11.4 Å. The polaron is bound by 46.3 meV, and its mass is 0.99. With the band's anisotropy, the coupling adds to the polaron's mass, to first order, as α = 1.80 would in a round band. By direction and band, the masses run from about 0.31 to 2.2 or more, so one mass stands for them only roughly.", "Holes, at Γ: the conductivity mass is 0.92, and α uses ⟨√m⟩² = 0.90. Summed over the polar modes, α is 1.39, and with a mean phonon of 33 meV the length √(ħ/2mω) is 11.3 Å. The polaron is bound by 46.8 meV, and its mass is 1.2. With the band's anisotropy, the coupling adds to the polaron's mass, to first order, as α = 1.61 would in a round band. By direction and band, the masses run from about 0.38 to 1.4 or more, so one mass stands for them only roughly.", "Each band within 0.12 eV of an edge is calculated out to 0.4 Å⁻¹ from it, and interpolated smoothly between the calculated directions. The conductivity mass is from the carriers' mean squared speed in those bands, by Boltzmann's weights. Their kT is set to two fifths of the phonons' energy, so that a parabolic band's current would be carried at that energy.", "For the coupling and the range of masses, a band is taken as a parabola in each direction, which understates α and the polaron's mass where it flattens further out. Where it doesn't reach the phonons' energy, the parabola is fitted where it comes nearest to that, and is rough. In the coupling, a split-off band counts by its Boltzmann factor at 300 K, or is left out if it's over 0.04 eV away and flat in some direction. A polaron's mass is the conductivity mass times the factor that Feynman's whole solution gives for the ellipsoid that best fits its band.", "The remaining notes are on the crystal's structure and ground state.", "The crystal's relaxation began in space group P2_12_12_1 with 16 atoms in the primitive cell, and ended within 0.03 Å of the higher symmetry of space group Pnma."]}, "run_times": {"this_property": ["Our DFT code, r²SCAN DFPT Γ-point phonons, permittivity and Born charges with their ground state (16 atoms, 48 k-points, 384-point k-mesh for the field's response in a reduced basis): 9.7 min on 16 vCPUs (AMD EPYC).", "Our DFT code, r²SCAN single point with band energies, 2 runs (16 atoms, 30 k-points): 8 s (bands at 56 k-points) and 14 s (bands at 98 k-points) on 16 vCPUs (AMD EPYC).", "Our DFT code, r²SCAN single point with band energies, 3 runs (16 atoms, 30 k-points): from 30 s (bands at 9 k-points) to 33 s (bands at 11 k-points) on 4 vCPUs (Intel Xeon), summing to 95 s.", "Our DFT code, r²SCAN single point with band energies, 9 runs (16 atoms, 30 k-points): from 4 s to 33 s (both of those: bands at 10 k-points) on 16 vCPUs (Intel Xeon), summing to 1.9 min.", "Together these used 3.3 vCPU-hours."]}}